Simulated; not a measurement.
{"formula": "Sc5TeSe5", "space_group": "C2/m", "property": "Bader charges", "method": {"name": "r²SCAN, with Bader's analysis of the density", "program": "our DFT code", "known_error": "In our tests on over 100 crystals, our DFT code's and VASP's mean charges of an element differed by 0.01 e in the median, and by about 0.3 e at most, in perchlorates, where our DFT code's match a calculation with all the electrons."}, "notes": ["Sites are numbered by element in the order of the structure's list, and are given only where an element's atoms differ by 0.05 e or more.", "A Bader charge is not an oxidation state: in a salt it's usually smaller, and in an alloy it also counts how the atoms share the space.", "Our own script averages the atoms' charges, and gives any maximum of the density on a bond between two like atoms of a non-metal or metalloid to those atoms.", "Electrons between the atoms, as in an electride, count as an atom's unless the density has a maximum there.", "The values leave out spin–orbit coupling."], "structure": {"cell": {"a": 12.274, "b": 5.544, "c": 7.8, "beta": 108.07}, "sites": [["Sc", "2a", 0, 0, 0], ["Sc", "4i", 0.3288, 0, 0.6474], ["Sc", "4i", 0.3326, 0, 0.1849], ["Te", "2b", 0, 0.5, 0], ["Se", "2d", 0, 0.5, 0.5], ["Se", "4i", 0.1613, 0, 0.3335], ["Se", "4i", 0.1724, 0, 0.8406]], "relaxed_in": "r²SCAN", "starting_structure": "a calculated one from the Alexandria database"}, "values": {"mean_charges_e": {"Sc": 1.66, "Te": -1.41, "Se": -1.37}, "charges_of_unlike_sites_e": {"Sc1": 1.62, "Sc2": 1.65, "Sc3": 1.68, "Se1": -1.32, "Se2": -1.4, "Se3": -1.37}, "mean_basin_volumes_Å3": {"Sc": 11.4, "Te": 34.5, "Se": 32.1}}, "ground_state": {"method": "r²SCAN", "program": "our DFT code", "energy_above_hull_meV_per_atom": 70, "magnetic_order": "none"}, "run_times": {"this_property": ["Our DFT code, r²SCAN single point with Bader charges (11 atoms, 405 k-points): 17 s on 16 vCPUs (AMD EPYC)."]}}